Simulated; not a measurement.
{"formula": "Tl3VO4", "space_group": "Imm2", "property": "piezoelectric response", "method": {"name": "r²SCAN, from the Berry phases and stresses of strained cells, the Born charges and the vibrations at Γ, at 0 K", "program": "dft", "known_error": "In our tests of r²SCAN on three crystals like wurtzite, d₃₃ was 2 to 20% from the measured one, and a soft crystal's coefficients, or those whose electrons' and atoms' parts largely cancel, can be much further off."}, "notes": ["The coefficients are the independent ones of one domain, in Voigt's notation, with x along a and y in the plane of a and b. e is for a held strain, and d for a free crystal. Both change sign in the inverted crystal.", "The values leave out spin–orbit coupling.", "The remaining notes are on the crystal's structure and ground state.", "A real form can lie above another if it is made at high pressure or temperature. DFT can also misrank two forms, as r²SCAN puts rutile above anatase, and hcp Co above bcc.", "In our tests on thirteen oxides of pentavalent V, the gap in r²SCAN was from 13% narrower than the measured one to 30% wider, and more often wider.", "With spin–orbit coupling a gap in r²SCAN is usually too narrow, so it needn't be nearer the real one than the gap without."], "caution": "Some of these results are doubtful; see the notes after them.", "values": {"largest_longitudinal_e_C_per_m2": 0.41, "largest_longitudinal_d_pC_per_N": 18.1, "largest_shear_d_pC_per_N": null, "size_of_hydrostatic_d_pC_per_N": 10.0, "largest_longitudinal_g_mV_m_per_N": 143, "largest_thickness_coupling_k2_percent": 4.4, "largest_shear_thickness_coupling_k2_percent": 5.6, "largest_clamped_film_e31f_C_per_m2": 0.54, "largest_harvesting_figure_GPa": 1.4, "e_C_per_m2": {"e15": -0.11, "e24": 0.37, "e31": -0.18, "e32": 0.08, "e33": -0.41}, "d_pC_per_N": null, "elastic_constants_GPa": {"C11": 66.9, "C12": 22.8, "C13": 17.3, "C22": 47.0, "C23": 18.0, "C33": 30.7, "C44": 9.4, "C55": 9.7, "C66": 10.2}}, "structure": {"cell": {"a": 5.881, "b": 8.235, "c": 6.497}, "sites": [["Tl", "2a", 0, 0, 0], ["Tl", "4d", 0, 0.2351, 0.4724], ["V", "2b", 0, 0.5, 0.9577], ["O", "4c", 0.2545, 0, 0.311], ["O", "4d", 0, 0.3289, 0.1058]], "relaxed_in": "r²SCAN", "starting_structure": "a calculated one from the Materials Project"}, "ground_state": {"method": "r²SCAN", "program": "dft", "energy_above_hull_meV_per_atom": 7, "magnetic_order": "none"}, "notes_on_the_results": {"notes": ["Strain coefficients, for a free crystal, as calculated but too unsure to count: d₁₅ = −11.4, d₂₄ = 39.3, d₃₁ = −1.1, d₃₂ = 9.2 and d₃₃ = −18.1 pC/N.", "The longitudinal e is largest in size along c, at −0.41 C/m². Of that, +0.18 comes from the electrons with the atoms held, and −0.59 from the atoms' shifts, to which the vibration at 133 cm⁻¹ (45% O, 38% V and 17% Tl, by kinetic energy) gives −0.45.", "A plate's most nearly longitudinal thickness vibration has a coupling k² of up to 4.4%, with the plate's normal along c. Along it, the static permittivity with the cell held is 13.4, and the stiffness against stretching is 31 GPa. A shear thickness vibration's k² is up to 5.6%, with the normal along (x, y, z) = (0.00, 0.43, 0.90). Its motion is along (x, y, z) = (0.00, 0.86, −0.52), with an e of 0.29 C/m² in size and a stiffness at zero field of 9.7 GPa. The static permittivity along that normal is 16.2.", "In a film that its substrate holds in the plane, the transverse coefficient e₃₁,f, which is the charge on its faces for a stretch in the plane, is up to 0.54 C/m² in size, with the film's normal along (x, y, z) = (0.00, 0.82, 0.57). With that normal, e₃₁,f is −0.54 C/m² for a stretch along (x, y, z) = (0.00, −0.57, 0.82), against −0.23 for one across that. Of the −0.54, +0.45 comes from the electrons with the atoms held, and −0.99 from the atoms' shifts, to which the vibration at 48 cm⁻¹ (72% Tl and 22% O, by kinetic energy) gives −0.77. The harvesting figure e₃₁,f²/ε is up to 1.4 GPa, with the normal along (x, y, z) = (0.00, 0.79, 0.61), where e₃₁,f is 0.53 C/m² in size and the film's relative permittivity is 23.2.", "The strain coefficients d are too unsure to count one by one, since together they would change by more than a quarter with C₁₁, C₂₂, … C₆₆ each 1 GPa stiffer and the vibrations stiffer by their likely error. Most of that change comes from the vibrations, the lowest of which is at 25 cm⁻¹. So stiffened, the largest shear coefficient would be 23.9 pC/N. The largest longitudinal d is less sensitive, and is 18.1 pC/N in size, with the field along c. A plate's largest voltage coefficient g is less sensitive, and is 143 mV m/N in size, with the field along c. The hydrostatic coefficient, which is the polarisation that an equal pressure on all sides gives, is less sensitive, and is 10.0 pC/N in size. For a field along the polar axis, in whichever sense gives the larger result, the least of the three principal strain coefficients is −9.2 pC/N.", "Those oversensitive figures came out as follows: the largest shear coefficient 39.3 pC/N.", "The remaining notes are on the crystal's structure and ground state.", "The crystal lies 7 meV per atom above another structure of this formula, one from our own calculations in space group P6_3."]}, "run_times": {"this_property": ["r²SCAN DFPT Γ-point phonons, permittivity and Born charges with their ground state (8 atoms, 108 k-points, further k-points of its own for the field's response): 24 s on 16 vCPUs (AMD EPYC).", "r²SCAN DFPT Γ-point phonons with their ground state (8 atoms, 384 k-points): 49 s on 16 vCPUs (AMD EPYC).", "r²SCAN single point with Berry-phase polarisation, 7 runs (8 atoms, 5×5×5 k-mesh): 11 to 16 s each on 4 vCPUs (AMD EPYC), summing to 96 s.", "Together these used 26 vCPU-minutes."]}}